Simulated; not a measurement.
{"molecule": "TaS", "what": "The cross section and rate for the ionisation of tantalum monosulfide by electrons, with its polarisability, in the gas", "formula": "STa", "about": "Each species is calculated as one molecule in vacuum, in its lowest form found. Molecules are chosen to fill series, and some have never been made.", "series": ["The ions of MS, in the gas", "The ions of TaX (X doubly bound), in the gas"], "method": {"structure": "The lowest form found of the neutral, a doublet, from starts that the learned potential OrbMol-v2 proposed. It was relaxed in ωB97X-D3(BJ), in PySCF.", "cross_section": "The binary-encounter-Bethe (BEB) model of Kim and Rudd (Phys. Rev. A 50, 3954), a formula with no fitted constant, on the binding and kinetic energies of Hartree–Fock orbitals from PySCF 2.15.1. Those are in def2-TZVP. The level with the largest share (84%) of the orbital that ωB97X-D3(BJ)'s ion lacks is moved to ωB97M-V's vertical ionisation energy, as is any that lies above that, and the others keep Hartree–Fock's energies, which are often too deep. The rates depend strongly on those levels, so they're rougher than the peak. It's the total over all the ions that a collision gives, but leaves out excitation followed by autoionisation. Orbitals of like energies are listed together. Atoms beyond Ne have that basis uncontracted, and SBKJC core potentials, after Huo and Kim (Chem. Phys. Lett. 319, 576). Ionisation from those cores is left out.", "on_G₀W₀'s_levels": "The same sum, on ωB97X-D3(BJ)'s orbitals in that basis, with their binding energies from PySCF's G₀W₀ (density-fitted, by analytic continuation), and with no level moved. Each estimates a band of the photoelectron spectrum, without spin–orbit coupling, though beyond about 20 eV a real band often breaks up into satellites. Levels that DFT puts deeper than 40 eV only keep DFT's energies, and are marked so. A level's make-up is Löwdin's, in the free atoms' orbitals. Each spin has levels of its own, which only roughly stand for the ion's multiplets.", "dipole_and_polarisability": "ωB97M-V without its VV10 term, in PySCF, with all electrons in x2c-TZVPPall and diffuse functions. The polarisability is the electronic part alone, from the dipole in small static fields."}, "checks_against_measurements": ["On 1 measured peak cross section of a transition metal's compound, BEB on Hartree–Fock's levels is off by 0.30 Å² (2.0%), but that is too few to judge. BEB on G₀W₀'s levels is off by 9.7%.", "The rates, and the cross sections away from the peak, aren't checked.", "On 23 measured first photoelectron bands of transition metals' compounds (mostly closed shells), G₀W₀ is off by a mean of 0.25 eV (2.6%) and at most 0.7 eV, which passes the limit of 5% that was set beforehand. Their deeper levels aren't checked.", "On 16 measured polarisabilities (of hydrides, halides, three metallocenes and OsO4), ωB97M-V is off by a mean of 0.31 Å³ (3.6%), which passes the limit of 6% that was set beforehand, as do its trends. It had no case like this one, so this counts as unchecked."], "doubts": ["Some of these results are doubtful; see the notes after them."], "vertical_ionisation_energy_eV": {"ωB97M-V": 7.65, "PBE0-D3(BJ)": 7.35, "r²SCAN-D4": 7.19, "B2GP-PLYP-D3(BJ)": 7.47, "CCSD(T)": 7.56}, "Hartree–Fock_orbitals_[binding_eV,kinetic_eV,electrons]": [[7.1, 11.3, 1, "moved to the ionisation energy"], [9.0, 20.5, 1], [10.3, 20.2, 2], [10.6, 41.2, 1], [10.7, 19.0, 2], [11.8, 27.6, 1], [11.9, 24.2, 1], [23.4, 15.2, 1], [24.4, 14.9, 1], [48.9, 47.5, 2], [50.0, 45.8, 1], [51.6, 46.1, 3], [89.3, 35.9, 2]], "BEB_cross_section_Å²": {"8 eV": 0.075, "10 eV": 0.62, "12 eV": 1.75, "15 eV": 3.75, "20 eV": 6.1, "30 eV": 8.48, "50 eV": 9.61, "70 eV": 9.43, "100 eV": 8.67, "200 eV": 6.42, "500 eV": 3.6, "1000 eV": 2.14}, "its_peak": {"eV": 54, "Å²": 9.62}, "BEB_rate_coefficient_for_Maxwellian_electrons_m³_per_s": {"kT = 2 eV": {"value": 8.9e-16, "with_the_methods'_highest_and_lowest_ionisation_energies": [8.9e-16, 1.1e-15]}, "kT = 3 eV": {"value": 5.2e-15, "with_the_methods'_highest_and_lowest_ionisation_energies": [5.2e-15, 5.9e-15]}, "kT = 5 eV": {"value": 2.5e-14, "with_the_methods'_highest_and_lowest_ionisation_energies": [2.5e-14, 2.7e-14]}, "kT = 10 eV": {"value": 9.5e-14, "with_the_methods'_highest_and_lowest_ionisation_energies": [9.5e-14, 9.9e-14]}}, "on_G₀W₀'s_levels": {"G₀W₀_levels_[binding_eV,kinetic_eV,electrons,make-up]": [[7.4, 16.6, 1, "75% Ta 6s, 21% Ta 5d"], [7.8, 39.5, 1, "98% Ta 5d"], [8.1, 19.0, 1, "70% Ta 6s, 27% Ta 5d"], [10.2, 20.5, 4, "73% S 3p, 25% Ta 5d"], [11.1, 25.7, 2, "70% S 3p"], [20.2, 14.8, 2, "83% S 3s"], [45.1, 46.7, 3, "99% Ta 5p", "DFT's"], [45.9, 46.4, 3, "99% Ta 5p", "DFT's"], [80.0, 36.5, 2, "99% Ta 5s", "DFT's"]], "BEB_cross_section_Å²": {"8 eV": 0.145, "10 eV": 1.04, "12 eV": 2.53, "15 eV": 4.7, "20 eV": 7.19, "30 eV": 9.79, "50 eV": 10.9, "70 eV": 10.7, "100 eV": 9.78, "200 eV": 7.19, "500 eV": 4.01, "1000 eV": 2.38}, "its_peak": {"eV": 52, "Å²": 10.9}, "BEB_rate_coefficient_for_Maxwellian_electrons_m³_per_s": {"kT = 2 eV": 1.3e-15, "kT = 3 eV": 7e-15, "kT = 5 eV": 3.1e-14, "kT = 10 eV": 1.1e-13}, "agreement": "Its first level, at 7.36 eV, is 3% below ωB97M-V's vertical ionisation energy without its spin–orbit shift. Its peak is 14% above that on Hartree–Fock's levels, and its rate at kT = 3 eV is 34% above theirs."}, "in_ωB97M-V": {"dipole_moment_D": 3.3, "mean_polarisability_Å³": 13.9}, "atoms_in_ωB97X-D3(BJ)_Å": "Ta 0.000 0.000 0.000; S -1.759 0.464 1.047", "notes_on_the_results": {"doubts": ["The methods disagree on the spin of TaS: the quartet is lower in PBE0-D3(BJ) and r²SCAN-D4, by up to 0.15 eV. The relaxed TaS is taken as the doublet in every method."]}, "run_times": ["ωB97X-D3(BJ) relaxations of a neutral species, with its vibrations, and its single points in four functionals and with spin–orbit coupling, and its ions at that structure, its Hartree–Fock orbitals and its dipole in small fields, in PySCF (2 atoms): 420 s on 4 vCPUs (AMD EPYC).", "ωB97X-D3(BJ) single points of a neutral and its cation, with the neutral's Hartree–Fock orbitals and G0W0 levels, in PySCF (2 atoms): 21 s on 4 vCPUs (AMD EPYC)."]}